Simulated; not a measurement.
{"material": "amorphous SiO₂/largely crystalline HfO₂ with an oxide layer of 50% Po and 50% Th", "family": "dipole layers between amorphous silica and largely crystalline hafnia", "design": {"dopant": "Th", "codopant": "Po", "share": 50}, "added_cations_1e14_per_cm2": {"Po": 3.63, "Th": 3.63}, "method": "Learned potentials made this structure. NEP89 quenched the two films, and PET-MAD relaxed them, and then, with every mass set to 25 u, melted the middle of the stack at 5000 K, held it at 3200 K for 4.5 ps, cooled it to 1400 K in 9 ps and then to 100 K, and relaxed it. r²SCAN at 500 eV (PAW, Γ point, dipole correction) then relaxed it for up to 12 steps, towards 0.12 eV/Å. Atoms tagged 0 stayed where the potentials put them, and those tagged 2 moved as one body. The undoped stacks' and crystalline oxides' values were calculated beforehand in the DFT code, with the same PAW files. A threshold shift is the vacuum step of a blank, which is the same stack with a layer of HfO₂, less this stack's.", "check_against_measurements": "This method missed its check: for six elements, differences between mean shifts were 0.32 V off, where 0.25 was allowed and predicting no change gives 0.44. That supports a large change's direction, and not its size. The other quantities are unchecked. No measured shift was compared for Po. No measured shift was compared for Th.", "limits": "There is no silicon channel, gate metal or fixed charge, and the layer was put at the interface by hand. The potentials have no explicit long-range electrostatics. PET-MAD's energies favour large dipoles more than r²SCAN's do, so it probably exaggerates differences between layers. The slab's free faces can set its gap. The melt's height is fixed by an assumed volume for each oxide, which the added thickness mostly repeats.", "note": "This is one small glass. Its step scatters from glass to glass by 0.6 to 1.2 V, depending on the layer, so only the mean of many is a prediction. A state's shares are as the DFT code divides it among the atoms, and another division would give other shares.", "zero_of_the_shifts": "The blank only adds HfO₂ to HfO₂, which should shift nothing, yet its vacuum step lies 0.26 ± 0.05 V from that of the stack with no layer, for an unknown cause. So the zero of these shifts is unsure by about that much, and those from the blank were mostly more negative than the measured ones.", "threshold_shift_of_all_cells_V": {"mean": -0.834, "standard_error": 0.07, "cells": 127, "mean_from_the_stack_with_no_layer": -0.569}, "r2SCAN": {"vacuum_step_hafnia_less_silica_eV": -0.663, "slab_gap_eV": 3.115, "highest_filled_state_shares": {"O": 0.81, "Si": 0.0, "Hf": 0.02, "Po": 0.12, "Th": 0.04}, "lowest_empty_state_shares": {"O": 0.49, "Si": 0.01, "Hf": 0.03, "Po": 0.45, "Th": 0.02}, "threshold_shift_V": -0.93, "largest_force_left_eV_per_angstrom": 0.685, "dopants": {"Po": {"effective_coordination_number": 3.75, "oxygen_bond_angstrom": 2.085, "share_of_its_oxygens_on_Si": 0.0, "share_of_its_oxygens_on_Hf": 0.54}, "Th": {"effective_coordination_number": 5.79, "oxygen_bond_angstrom": 2.353, "share_of_its_oxygens_on_Si": 0.22, "share_of_its_oxygens_on_Hf": 0.56}}, "Si_O_Si_bridges": 46, "oxygens_on_one_Si": 4, "O_O_bonds": 0}, "structure_from_the_learned_potentials": {"cell_angstrom": [10.5, 10.5, 30.0], "elements": "O O O Si O O Si O O Si Si Si O O Si Si O Si O Si O Si Si Si O O Si O Si O O O Si Si O O Si O O Si O O Si O O O O O O O O O O Si O Si Si O O Si O O O O O O O O Si O O O O O O O Hf Hf Hf Hf Hf Hf O Hf O Hf O O O O Hf O Hf O O O Hf O O Hf O O O O O O Hf Hf O O O O Hf Hf O O O O O O O O O O Hf O O O O O Hf Hf Hf Hf O Hf O Hf O O O O O Hf O Po Po O Po O O O Th O Th O Po O O O O O O Th O O Th O", "tags": "100100001000001110111101111100100010100001000010111100110001100001110101211222212111111212221122221122111111212121212111212221212211222212121221111111111111111111111111", "positions_angstrom": [[10.127, 9.612, 13.962], [1.394, 6.51, 7.628], [8.62, 4.161, 5.37], [0.507, 6.541, 11.191], [8.257, 10.079, 8.91], [5.277, 7.773, 5.842], [3.845, 8.242, 6.41], [9.301, 0.424, 6.809], [4.988, 8.387, 10.273], [4.896, 7.31, 9.121], [1.675, 0.043, 8.996], [8.517, 4.153, 8.498], [9.757, 8.275, 7.542], [2.667, 0.768, 7.959], [8.097, 10.291, 10.517], [7.167, 2.394, 11.195], [5.81, 2.318, 12.128], [6.628, 7.547, 6.696], [4.313, 6.022, 9.937], [2.825, 0.276, 12.065], [4.072, 2.222, 10.12], [7.154, 7.184, 13.374], [4.367, 3.67, 6.413], [5.501, 9.178, 11.547], [9.014, 9.296, 11.401], [9.879, 5.511, 11.767], [8.349, 5.103, 11.429], [0.538, 7.844, 12.175], [2.022, 5.938, 6.245], [6.277, 7.185, 8.263], [4.219, 9.922, 12.175], [3.202, 4.806, 6.279], [3.911, 0.792, 6.948], [8.727, 9.536, 7.46], [6.556, 2.631, 9.7], [3.847, 7.892, 8.014], [9.737, 8.694, 12.734], [3.892, 2.138, 5.99], [4.679, 3.568, 8.002], [0.535, 7.675, 8.348], [0.061, 2.708, 6.539], [8.029, 3.584, 11.898], [7.195, 4.681, 6.041], [7.486, 8.92, 6.628], [1.434, 8.998, 8.592], [0.747, 5.16, 5.528], [6.186, 0.352, 17.201], [3.81, 9.864, 6.168], [0.022, 7.064, 9.746], [8.348, 1.292, 11.081], [6.526, 10.218, 10.879], [3.231, 1.824, 12.456], [7.202, 4.192, 7.579], [10.064, 4.243, 6.19], [3.746, 6.83, 12.578], [3.532, 5.798, 11.382], [5.148, 2.332, 8.931], [7.341, 6.294, 5.98], [0.371, 0.977, 8.795], [4.289, 2.728, 11.643], [2.143, 0.112, 10.582], [2.702, 7.331, 5.656], [9.688, 4.899, 7.641], [8.979, 2.593, 8.615], [5.714, 4.137, 5.563], [1.911, 5.764, 11.086], [2.039, 10.273, 13.371], [8.222, 5.02, 9.822], [9.943, 1.676, 7.663], [5.221, 3.817, 18.633], [5.21, 1.019, 7.944], [1.471, 9.155, 15.728], [9.98, 0.839, 24.63], [6.292, 8.365, 12.671], [8.339, 0.766, 18.602], [1.231, 3.233, 22.614], [2.984, 4.65, 23.095], [1.231, 1.987, 24.201], [8.237, 7.232, 24.205], [0.789, 0.49, 15.097], [6.483, 4.651, 23.094], [8.233, 3.275, 20.535], [1.063, 4.462, 18.855], [7.931, 8.11, 20.503], [3.272, 0.731, 17.055], [3.059, 0.141, 18.89], [6.318, 7.045, 20.637], [8.242, 8.481, 22.622], [10.006, 4.522, 20.97], [1.233, 5.76, 22.814], [9.984, 9.896, 23.108], [1.234, 8.482, 22.621], [1.166, 3.266, 20.428], [7.42, 8.855, 18.776], [9.987, 8.528, 24.584], [2.982, 8.53, 24.578], [8.232, 1.985, 24.2], [2.981, 3.282, 24.57], [4.701, 9.478, 15.176], [8.235, 0.619, 16.525], [9.982, 3.281, 24.575], [4.732, 0.512, 22.811], [5.387, 3.414, 15.939], [3.585, 7.258, 16.38], [6.478, 9.638, 21.02], [2.885, 7.092, 20.136], [4.611, 8.079, 20.554], [9.941, 5.663, 18.843], [4.734, 5.764, 22.806], [9.886, 2.061, 20.357], [6.48, 3.281, 24.565], [3.061, 3.932, 20.881], [2.98, 9.898, 23.104], [6.417, 0.236, 19.274], [2.987, 6.087, 24.623], [6.777, 1.906, 20.396], [8.234, 0.508, 22.815], [10.018, 9.714, 20.836], [1.216, 6.578, 14.767], [2.954, 9.563, 20.971], [2.982, 0.842, 24.626], [0.993, 6.837, 17.801], [1.23, 0.51, 22.816], [4.73, 3.238, 22.611], [6.482, 9.899, 23.103], [1.626, 1.521, 19.435], [6.484, 6.088, 24.622], [8.272, 4.47, 18.937], [8.238, 3.232, 22.613], [8.235, 5.761, 22.811], [10.286, 0.461, 19.176], [4.954, 3.119, 20.466], [4.731, 1.988, 24.195], [4.735, 7.234, 24.201], [9.983, 6.086, 24.627], [9.984, 4.648, 23.099], [1.294, 9.465, 18.894], [1.234, 7.233, 24.206], [4.702, 9.208, 18.874], [6.485, 8.53, 24.575], [8.227, 2.81, 16.69], [4.733, 8.486, 22.619], [6.48, 0.841, 24.624], [1.226, 8.286, 20.477], [6.487, 4.332, 21.066], [2.842, 5.919, 17.785], [6.532, 4.61, 17.34], [8.143, 9.143, 16.084], [1.508, 4.314, 14.587], [1.798, 2.208, 14.961], [6.967, 1.31, 14.885], [6.59, 6.878, 14.827], [6.013, 8.322, 16.697], [2.412, 4.457, 16.38], [4.746, 1.365, 15.57], [10.047, 4.345, 14.996], [8.274, 3.059, 14.697], [4.519, 1.255, 19.701], [9.496, 1.46, 14.748], [8.746, 7.622, 13.503], [5.614, 6.398, 17.796], [3.977, 4.286, 11.849], [10.3, 0.372, 16.986], [10.108, 7.764, 15.927], [8.982, 6.484, 17.286], [7.265, 6.006, 12.212], [2.993, 8.153, 14.367], [9.868, 7.197, 20.157]]}, "structure_after_r2SCAN": {"cell_angstrom": [10.5, 10.5, 30.0], "elements": "O O O Si O O Si O O Si Si Si O O Si Si O Si O Si O Si Si Si O O Si O Si O O O Si Si O O Si O O Si O O Si O O O O O O O O O O Si O Si Si O O Si O O O O O O O O Si O O O O O O O Hf Hf Hf Hf Hf Hf O Hf O Hf O O O O Hf O Hf O O O Hf O O Hf O O O O O O Hf Hf O O O O Hf Hf O O O O O O O O O O Hf O O O O O Hf Hf Hf Hf O Hf O Hf O O O O O Hf O Po Po O Po O O O Th O Th O Po O O O O O O Th O O Th O", "tags": "100100001000001110111101111100100010100001000010111100110001100001110101211222212111111212221122221122111111212121212111212221212211222212121221111111111111111111111111", "positions_angstrom": [[10.017, 10.013, 13.382], [1.394, 6.51, 7.628], [8.62, 4.161, 5.37], [0.506, 6.484, 11.15], [8.257, 10.079, 8.91], [5.277, 7.773, 5.842], [3.845, 8.242, 6.41], [9.301, 0.424, 6.809], [4.93, 8.382, 10.276], [4.896, 7.31, 9.121], [1.675, 0.043, 8.996], [8.517, 4.153, 8.498], [9.757, 8.275, 7.542], [2.667, 0.768, 7.959], [8.052, 10.251, 10.485], [7.172, 2.36, 11.158], [5.82, 2.312, 12.095], [6.628, 7.547, 6.696], [4.315, 5.996, 9.895], [2.802, 0.231, 12.102], [4.075, 2.188, 10.119], [7.144, 7.14, 13.231], [4.367, 3.67, 6.413], [5.478, 9.191, 11.524], [8.932, 9.092, 11.154], [9.889, 5.456, 11.745], [8.361, 5.064, 11.387], [0.543, 7.816, 12.118], [2.022, 5.938, 6.245], [6.277, 7.185, 8.263], [4.271, 10.027, 12.134], [3.202, 4.806, 6.279], [3.911, 0.792, 6.948], [8.727, 9.536, 7.46], [6.572, 2.619, 9.669], [3.847, 7.892, 8.014], [9.704, 8.731, 12.536], [3.892, 2.138, 5.99], [4.679, 3.568, 8.002], [0.535, 7.675, 8.348], [0.061, 2.708, 6.539], [8.054, 3.546, 11.844], [7.195, 4.681, 6.041], [7.486, 8.92, 6.628], [1.434, 8.998, 8.592], [0.747, 5.16, 5.528], [5.696, -0.087, 16.911], [3.81, 9.864, 6.168], [0.012, 7.021, 9.718], [8.335, 1.227, 11.105], [6.482, 10.221, 10.816], [3.212, 1.798, 12.483], [7.202, 4.192, 7.579], [10.064, 4.243, 6.19], [3.687, 6.804, 12.502], [3.516, 5.748, 11.326], [5.148, 2.332, 8.931], [7.341, 6.294, 5.98], [0.371, 0.977, 8.795], [4.278, 2.69, 11.648], [2.105, 0.091, 10.609], [2.702, 7.331, 5.656], [9.688, 4.899, 7.641], [8.979, 2.593, 8.615], [5.714, 4.137, 5.563], [1.896, 5.695, 11.016], [2.16, 10.142, 13.458], [8.223, 5.029, 9.791], [9.943, 1.676, 7.663], [4.671, 3.263, 18.269], [5.21, 1.019, 7.944], [0.68, 8.624, 15.422], [9.413, 0.284, 24.294], [6.266, 8.342, 12.619], [7.779, 0.396, 18.464], [0.664, 2.677, 22.278], [2.416, 4.094, 22.759], [0.664, 1.432, 23.866], [7.669, 6.676, 23.869], [0.463, 0.239, 15.145], [5.916, 4.095, 22.759], [7.648, 2.617, 20.218], [0.419, 3.777, 18.463], [7.422, 7.593, 20.19], [2.41, 0.141, 16.501], [2.462, -0.392, 18.438], [5.801, 6.542, 20.278], [7.675, 7.926, 22.286], [9.426, 3.983, 20.618], [0.665, 5.205, 22.479], [9.416, 9.34, 22.772], [0.667, 7.926, 22.286], [0.623, 2.715, 20.101], [6.916, 8.423, 18.479], [9.42, 7.973, 24.248], [2.415, 7.974, 24.242], [7.665, 1.429, 23.864], [2.413, 2.727, 24.234], [4.382, 8.973, 15.009], [7.832, 0.214, 16.364], [9.414, 2.725, 24.239], [4.164, -0.044, 22.475], [5.062, 2.906, 15.488], [2.997, 6.946, 16.267], [5.881, 9.098, 20.686], [2.368, 6.577, 19.775], [4.087, 7.589, 20.212], [9.358, 5.042, 18.628], [4.167, 5.209, 22.471], [9.388, 1.494, 20.24], [5.913, 2.726, 24.23], [2.494, 3.443, 20.542], [2.413, 9.343, 22.768], [5.816, -0.234, 18.997], [2.42, 5.532, 24.287], [6.094, 1.334, 20.243], [7.667, -0.048, 22.48], [9.425, 9.124, 20.555], [0.811, 6.178, 14.444], [2.406, 9.026, 20.626], [2.415, 0.286, 24.29], [0.431, 6.219, 17.548], [0.663, -0.046, 22.481], [4.162, 2.682, 22.276], [5.914, 9.343, 22.767], [1.103, 0.961, 19.161], [5.917, 5.532, 24.286], [7.676, 3.865, 18.665], [7.671, 2.677, 22.278], [7.668, 5.205, 22.475], [9.749, -0.047, 19.007], [4.368, 2.605, 20.133], [4.163, 1.432, 23.86], [4.168, 6.678, 23.865], [9.416, 5.53, 24.291], [9.416, 4.092, 22.764], [0.728, 8.92, 18.595], [0.667, 6.677, 23.87], [4.159, 8.741, 18.525], [5.918, 7.974, 24.239], [7.522, 2.407, 16.573], [4.166, 7.931, 22.283], [5.912, 0.286, 24.288], [0.698, 7.72, 20.158], [5.926, 3.779, 20.718], [2.352, 5.432, 17.461], [6.015, 4.098, 17.078], [7.874, 8.768, 15.916], [0.89, 3.98, 14.246], [1.236, 1.963, 14.606], [6.599, 0.761, 14.582], [6.671, 6.625, 14.65], [5.692, 7.832, 16.507], [2.033, 4.16, 15.902], [4.339, 0.796, 15.231], [9.453, 4.106, 14.834], [7.693, 2.616, 14.567], [3.91, 0.786, 19.187], [9.093, 1.248, 14.956], [8.724, 7.67, 13.351], [5.012, 5.892, 17.465], [3.965, 4.249, 11.814], [9.864, 0.073, 16.941], [9.573, 7.066, 15.755], [8.293, 5.991, 17.191], [7.253, 6.005, 12.058], [2.486, 7.83, 14.263], [9.34, 6.64, 19.886]]}, "run_times": ["melt and quench of 2 cells with the learned potential PET-MAD, 64 runs (168 atoms): 4,283 to 6,099 s each on 4 vCPUs (AMD EPYC).", "r²SCAN relaxation, 128 runs (168 atoms): 510 to 3,477 s each on 16 vCPUs (AMD EPYC, Intel Xeon).", "HSE06 single point, 4 runs (168 atoms): 760 to 1,526 s each on 16 vCPUs (AMD EPYC, Intel Xeon)."]}